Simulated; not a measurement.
{"formula": "MgGeAs2", "space_group": "I-42d", "property": "point defect", "of": {"defect": "C on As's site"}, "method": {"name": "r²SCAN supercell at one k-point, searched from several starting structures in PBEsol, corrected for its size, and set against HSE06's band edges, with the energies of the states that are stable or nearly so from a larger supercell of 96 atoms", "program": "VASP 6.6.1, with our DFT code for the band edges and the permittivity, and pydefect 0.10.1 for the correction", "known_error": "Twenty-four acceptors' levels were 0.26 eV from measured ones on average, and mostly too deep; formation energies were 0.5 eV off for Schottky and Frenkel pairs, nearly all in halides, and a like calculation of neutral oxygen vacancies was 0.8 eV off; those tests had no larger supercell, with which 21 acceptors' error fell from 0.22 to 0.16 eV."}, "notes": ["Charges from +1 to −1 were calculated, in a supercell of 48 atoms whose images lie 10.9 Å apart. There, at one mean-value k-point, away from Γ, VASP relaxed 16 defect structures with PBEsol, and then, with r²SCAN, the best at each charge that the defect held. A relaxation stops, often at its first step in the second functional, once it is predicted to gain under 4 meV more in the first or 8 meV in the second, and that gain is counted. One that runs out of steps may have up to 50 meV left. The size correction (after Kumagai and Oba) uses a static permittivity of 11.9 to 12.5 by axis.", "Only the nearest neighbours are listed, so longer bonds may be left out.", "The remaining notes are on the crystal's structure and ground state.", "The gap in r²SCAN is typically 20 to 30% too narrow, by our tests."], "values": {"host_band_gap_eV": 1.51, "stable_charges": [0, -1], "transition_levels": [{"charges": "0/-1", "above_valence_band_eV": 0.03, "below_conduction_band_eV": 1.48, "kind": "shallow acceptor"}], "formation_energy_with_fermi_level_at_valence_band_top_eV": {"+1": 3.88, "0": 3.12, "-1": 3.15}, "formation_energy_with_fermi_level_in_mid_gap_eV": 2.4, "growth_for_these_energies": {"favours_the_defect": "most", "chemical_potentials_from_elements_at_0_K_eV": {"C": 0.0, "As": -0.07}, "in_equilibrium_with": ["the phases into which the crystal would decompose, in its place", "elemental C", "solid GeAs from the Materials Project", "solid Mg₃As₂ from the Materials Project"]}}, "structure": {"cell": {"a": 5.962, "c": 11.097}, "sites": [["Mg", "4a", 0, 0, 0], ["Ge", "4b", 0, 0, 0.5], ["As", "8d", 0.2752, 0.25, 0.125]], "relaxed_in": "r²SCAN", "starting_structure": "a calculated one from the Materials Project"}, "ground_state": {"method": "r²SCAN", "program": "our DFT code", "energy_above_hull_meV_per_atom": 8, "magnetic_order": "none"}, "notes_on_the_results": {"notes": ["Aligned by the mean electrostatic potential, HSE06's valence-band top lies 0.18 eV below r²SCAN's, and its conduction-band bottom 0.11 eV above r²SCAN's, whose gap is 1.21 eV with the supercell's settings. Unless it is said below, a deep level stays put while those edges move, so its depth changes by that edge's shift.", "With r²SCAN, VASP also relaxed the states that are stable or nearly so in a larger supercell, of 96 atoms whose images lie 13.8 Å apart, and corrected them likewise. That changed their energies by −0.08 eV at −1. The results include those changes, while the structures and any other state's energy are the first cell's. Counting from the valence-band top, the first cell alone gave (0/−1) shallow, about 0.03 eV from the valence-band top by a hydrogen-like model.", "The level (0/−1) is shallow: no deeper state of its hole was found by a search that began in PBEsol, and a hydrogen-like model with a calculated band mass of 0.32 free-electron masses binds it by roughly 0.03 eV. No positive state was found to be stable in the gap (though the crossing (+1/−1) lies only 0.37 eV inside the valence band).", "At a charge of −1, it has 2 Ge at 1.97 Å and 2 Mg at 2.21 Å, where As had 2 Ge at 2.44 Å and 2 Mg at 2.62 Å.", "At a charge of +1 it or the atoms near it can rearrange, but the best such structure that was found misses being stable by 0.76 eV where it comes nearest: it has 2 Ge at 2.03 Å, 1 As at 2.09 Å and 1 Mg at 2.24 Å, where As had 2 Ge at 2.44 Å and 2 Mg at 2.62 Å (of which 1 Mg is now 3.86 Å away), and lies 1.0 Å off the site, and one As atom has moved 1.1 Å towards the defect's site.", "These energies put the crystal 8 meV per atom above its competing phases of other formulas, which is within the functional's error, so it is taken as level with them, which narrows the chemical potentials' range or fixes them."]}, "run_times": {"this_property": ["Our DFT code, r²SCAN single point (8 atoms, 75 k-points): 8 s on 4 vCPUs (AMD EPYC).", "Our DFT code, HSE06 single point with band energies (8 atoms, 75 k-points, bands at 5 k-points): 66 s on 16 vCPUs (AMD EPYC).", "Our DFT code, r²SCAN single point with band energies (8 atoms, 5×5×5 k-mesh, bands at 4 k-points): 11 s on 4 vCPUs (AMD EPYC).", "Our DFT code, r²SCAN DFPT Γ-point phonons, permittivity and Born charges with their ground state (8 atoms, 147 k-points, 8×8×8 k-mesh for the density and further k-points of its own for the field's response): 7.6 min on 4 vCPUs (Intel Xeon Platinum 8259CL).", "pydefect, finite-size charge corrections, 15 runs: 2 to 3 s each on 4 vCPUs, summing to 38 s.", "Its runs, timed or not, include those on the perfect crystal, and any on an element, but not those behind its hull of competing phases."]}}